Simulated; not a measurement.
{"formula": "CaBi3Se6", "space_group": "P2_1/m", "property": "orbital make-up of the electronic states", "method": {"name": "r²SCAN+rVV10, with Löwdin's projections of the states", "program": "our DFT code", "known_error": "In our tests on 61 crystals, our DFT code and VASP agreed within 0.05 eV on a centre and 1 point on a share nine times in ten, but another choice of orbitals often changes a share by 10 to 60% of itself, and typically moves a centre by 0.1 eV, or by 0.3 for an early metal's d and 0.7 for a metal's p."}, "notes": ["Our DFT code projects the states on free atoms' orbitals, made orthogonal by Löwdin's method, and our own script averages over energy, so counts and shares are approximate.", "A shell's centre is the mean energy of the middle 80% of its filled states, over all its element's atoms, and its marks are the means around their 10% and 90% points. Its count includes its share of the bonds, so a formally empty shell has one too.", "Energies are from the Fermi level, and states are counted down to −17 eV. A shell may have gaps between its marks, so its centre is a mean and needn't be a level. Weight in a distant band can pull a mark far out, and the centre too.", "Densities of states are of both spins, and are converged to about 5%, except beside narrow peaks and in dips. Those at the Fermi level are averaged over about 0.1 eV, so beside a steep edge they take in its tail.", "The rest of the states lies in shells that aren't named, such as most elements' outer s, or in no orbital, as between the atoms. Most metals' empty p shells aren't projected on, so their neighbours' counts and shares take in part of that weight.", "The empty d shell of Ca is projected on for the shares, and not for the counts.", "The d shell of Ca is wide enough to take in part of the neighbours' states, so its weight at the Fermi level can be too high.", "These states are calculated without spin–orbit coupling, which would split Bi 6p and Se 4p."], "values": {"filled_shells": {"Bi 6s": {"electrons_per_atom": 1.9, "centre_eV": -10.24, "lower_mark_eV": -13.5, "upper_mark_eV": -3.9}, "Bi 6p": {"electrons_per_atom": 2.3, "centre_eV": null, "lower_mark_eV": null, "upper_mark_eV": -1.6}, "Se 4p": {"electrons_per_atom": 4.7, "centre_eV": -2.03, "lower_mark_eV": -4.4, "upper_mark_eV": -0.5}}, "states_at_the_fermi_level_per_eV_per_atom": 0.38, "mean_states_per_eV_per_atom_in_ranges_from_the_fermi_level": {"−1.5 to 0 eV": 0.88, "−0.3 to 0 eV": 0.59, "0 to 0.3 eV": 0.3, "0 to 1.5 eV": 0.066}, "shares_at_the_fermi_level_percent": {"Se 4p": 82, "Bi 6s": 10, "Bi 6p": 4, "Ca 3d": 2, "the rest": 2}, "states_at_the_fermi_level_per_eV_per_atom_of_its_element": {"Ca 3d": 0.072, "Bi 6s": 0.13, "Bi 6p": 0.045, "Se 4p": 0.52}}, "structure": {"cell": {"a": 12.225, "b": 4.066, "c": 12.205, "beta": 110.74}, "sites": [["Ca", "2e", 0.2053, 0.25, 0.0428], ["Bi", "2e", 0.3387, 0.25, 0.4432], ["Bi", "2e", 0.6025, 0.25, 0.1543], ["Bi", "2e", 0.9644, 0.25, 0.7169], ["Se", "2e", 0.1136, 0.25, 0.4637], ["Se", "2e", 0.2306, 0.25, 0.7911], ["Se", "2e", 0.5644, 0.25, 0.388], ["Se", "2e", 0.5989, 0.25, 0.9255], ["Se", "2e", 0.7535, 0.25, 0.752], ["Se", "2e", 0.9726, 0.25, 0.0967]], "relaxed_in": "r²SCAN+rVV10", "starting_structure": "a calculated one from the Alexandria database"}, "ground_state": {"method": "r²SCAN+rVV10", "program": "our DFT code", "energy_above_hull_meV_per_atom": 87, "magnetic_order": "none"}, "notes_on_the_results": {"notes": ["Part of Bi 6p lies far down, among the s bands, which pull its lower mark down to −11.2 eV, and can pull its centre too, which comes out at −3.92 eV, so neither is given as a value.", "Within 1.5 eV of the Fermi level the density of states, per eV and atom and averaged over about 0.1 eV, is highest (1.22) at −1.05 eV. Within 1.5 eV of the Fermi level it is lowest (0.000) at +1.10 eV."]}, "run_times": {"this_property": ["Our DFT code, r²SCAN+rVV10 single point with density of states, 2 runs (20 atoms, 81 k-points, 576-point k-mesh for the density of states): 2.1 to 2.6 min each on 16 vCPUs (Intel Xeon).", "Of these, the runs added for the analysis of the shells (methods run: r²SCAN+rVV10) used 34 vCPU-minutes.", "Of these, the runs added for the analysis of the Fermi level (methods run: r²SCAN+rVV10) used 42 vCPU-minutes.", "A calculation may also rest on runs that weren't added for it."]}}